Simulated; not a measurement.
{"formula": "PdH6C4O4", "space_group": "P2_1/m", "property": "magnetic ground state among collinear orders", "method": {"name": "r²SCAN+rVV10", "program": "dft", "known_error": "On insulators without a U in our tests, it told rightly whether a magnet has a net moment or is an antiferromagnet in 124 of 135, missed measured ordered moments by 0.4 μB on average, and gave an order to 9 of 22 that really have none. Its competing phases and elements may have used one too. Put on one zero, their energies agreed within 0.13 meV per atom in nine of ten, but about one magnetic run in fifty ended in another state."}, "caution": "Some of these results are doubtful; see the notes after them.", "structure": {"cell": {"a": 7.353, "b": 5.775, "c": 7.705, "beta": 97.21}, "sites": [["Pd", "2a", 0, 0, 0], ["H", "2e", 0.3534, 0.25, 0.5805], ["H", "2e", 0.543, 0.25, 0.3552], ["H", "4f", 0.1707, 0.0954, 0.46], ["H", "4f", 0.3989, 0.5965, 0.8287], ["C", "2e", 0.1132, 0.25, 0.7005], ["C", "2e", 0.2057, 0.25, 0.5377], ["C", "2e", 0.3344, 0.25, 0.1377], ["C", "2e", 0.5327, 0.25, 0.2124], ["O", "4f", 0.0814, 0.0539, 0.7634], ["O", "4f", 0.2595, 0.0538, 0.1099]], "relaxed_in": "r²SCAN+rVV10", "starting_structure": "a measured one from the Crystallography Open Database"}, "values": {"magnetic_order": "none", "kind_of_order_is_decided_in_this_method": true, "net_moment_μB_per_formula_unit": 0.0}, "ground_state": {"method": "r²SCAN+rVV10", "program": "dft", "energy_above_hull_meV_per_atom": 184}, "notes_on_the_results": {"notes": ["Its volume ends 6% smaller than in the measured structure from which it began. The calculation leaves out thermal and zero-point expansion.", "No moments survive from a start with parallel spins.", "In our tests on compounds of Rh, Ir, Pd, Pt or Au with oxygen or a halogen, so narrow a gap in r²SCAN+rVV10 was typically 45 to 65% narrower than HSE06's, which may itself be too wide."]}}